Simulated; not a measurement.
{"formula": "ZrNb2Mo", "space_group": "P4/mmm", "property": "Bader charges", "method": {"name": "r²SCAN, with Bader's analysis of the density", "program": "our DFT code", "known_error": "In our tests on over 100 crystals, our DFT code's and VASP's mean charges of an element differed by 0.01 e in the median, and by about 0.3 e at most, in perchlorates, where our DFT code's match a calculation with all the electrons."}, "notes": ["A Bader charge is not an oxidation state: in a salt it's usually smaller, and in an alloy it also counts how the atoms share the space.", "Our own script averages the atoms' charges, and gives any maximum of the density on a bond between two like atoms of a non-metal or metalloid to those atoms.", "Electrons between the atoms, as in an electride, count as an atom's unless the density has a maximum there."], "structure": {"cell": {"a": 3.251, "c": 7.015}, "sites": [["Zr", "1a", 0, 0, 0], ["Nb", "2h", 0.5, 0.5, 0.2795], ["Mo", "1b", 0, 0, 0.5]], "relaxed_in": "r²SCAN", "starting_structure": "a calculated one from the Alexandria database"}, "values": {"mean_charges_e": {"Zr": 0.72, "Nb": -0.03, "Mo": -0.66}, "mean_basin_volumes_Å3": {"Zr": 17.4, "Nb": 18.9, "Mo": 18.9}}, "ground_state": {"method": "r²SCAN", "program": "our DFT code", "energy_above_hull_meV_per_atom": 77, "magnetic_order": "none"}, "run_times": {"this_property": ["Our DFT code, r²SCAN single point with Bader charges (4 atoms, 2,800 k-points): 27 s on 4 vCPUs (Intel Xeon)."]}}